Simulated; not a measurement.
{"formula": "Ca2As3", "space_group": "P2/c", "property": "spin–orbit splittings at the band edges", "method": {"name": "r²SCAN with spin–orbit coupling", "program": "dft", "known_error": "In our tests on 11 semiconductors with no atom heavier than tellurium, r²SCAN's split-off energies were typically 5% under the measured ones (in Carrier and Wei, arXiv:cond-mat/0403409), while its gaps are usually too narrow, and its spin splittings have had only one test against measurement (Sakano et al., arXiv:1205.3005)."}, "notes": ["The bands, and so the gap, were made self-consistent with spin–orbit coupling, with no atom moved.", "The crystal has an inversion, which with time reversal keeps every level twofold, so no band's spins are split.", "Coordinates of k are in the reciprocal axes of the conventional cell."], "caution": "The crystal's structure or ground state is in some doubt; see the notes after the results.", "structure": {"cell": {"a": 11.997, "b": 5.825, "c": 18.099, "beta": 130.49}, "sites": [["Ca", "2e", 0, 0.0362, 0.25], ["Ca", "2f", 0.5, 0.0951, 0.25], ["Ca", "4g", 0.1349, 0.2615, 0.5105], ["Ca", "4g", 0.2393, 0.4536, 0.2488], ["Ca", "4g", 0.3748, 0.2448, 0.0005], ["As", "4g", 0.0755, 0.4566, 0.8412], ["As", "4g", 0.1614, 0.0484, 0.6738], ["As", "4g", 0.188, 0.2226, 0.0796], ["As", "4g", 0.2834, 0.27, 0.4213], ["As", "4g", 0.3961, 0.0991, 0.8447], ["As", "4g", 0.4543, 0.3951, 0.6661]], "relaxed_in": "r²SCAN", "starting_structure": "a calculated one from the Materials Project"}, "values": {"r²SCAN_gap_without_the_coupling_eV": 0.42, "r²SCAN_gap_with_the_coupling_eV": 0.41, "valence_top_at": "near k = (0, 0.27, 0)", "conduction_bottom_at": "zone-boundary point k = (0.5, 0.5, 0)", "valence_spin_splitting_meV": 0, "valence_spin_splitting_coefficient_α_eV_Å": 0, "conduction_spin_splitting_meV": 0, "conduction_spin_splitting_coefficient_α_eV_Å": 0}, "ground_state": {"method": "r²SCAN", "program": "dft", "energy_above_hull_meV_per_atom": 7, "magnetic_order": "none"}, "notes_on_the_results": {"notes": ["Without the coupling, neither edge is a threefold level that lies clear of the other bands, so no split-off energy is given.", "The remaining notes are on the crystal's structure and ground state.", "In r²SCAN, a gap as narrow as this crystal's is often half the real one, or less."]}, "run_times": {"this_property": ["r²SCAN+SOC single point with band energies (40 atoms, 16 k-points, with a search for the band edges over many further k-points): 2.4 min on 16 vCPUs (AMD EPYC)."]}}